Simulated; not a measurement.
{"formula": "Na3GaP2", "space_group": "Ibam", "property": "band gap", "method": {"name": "HSE06, without phonons or spin–orbit coupling, but for the values that name the coupling", "program": "dft", "known_error": "In our tests on 150 semiconductors to which it gave 1 to 4 eV, HSE06 missed the measured gap by 0.3 eV on average, and was up to about 1 eV too narrow in ionic ones."}, "notes": ["HSE06's band edges were sought on its k-mesh, at points where the ground state's bands lie at or near their edges, and where its own levels pointed to a narrower gap. So a place that symmetry doesn't fix is usually taken from those bands, and is only rough.", "Coordinates of k are in the reciprocal axes of the conventional cell."], "values": {"band_gap_eV": 1.84, "gap_type": "indirect", "valence_top_at": "near k = (0, 0, 0.5)", "conduction_bottom_at": "near k = (0, 1, 0.23)", "least_direct_gap_eV": 1.98, "least_direct_gap_at": "Γ", "band_gap_with_spin_orbit_eV": 1.84}, "structure": {"cell": {"a": 6.746, "b": 13.023, "c": 6.162}, "sites": [["Na", "4a", 0, 0, 0.25], ["Na", "8j", 0.1881, 0.3117, 0], ["Ga", "4b", 0.5, 0, 0.25], ["P", "8j", 0.1991, 0.601, 0]], "relaxed_in": "r²SCAN", "starting_structure": "a calculated one, made by putting other elements into a structure from the Materials Project or the Crystallography Open Database and relaxing it with the learned potential PET-OMat"}, "ground_state": {"method": "r²SCAN", "program": "dft", "energy_above_hull_meV_per_atom": 0, "band_gap_eV": 1.47, "magnetic_order": "none"}, "notes_on_the_results": {"notes": ["At their nearest, the two edges' k-points lie 0.28 Å⁻¹ apart.", "Spin–orbit coupling doesn't change the gap in r²SCAN on this structure, and so is taken not to change HSE06's."]}, "run_times": {"this_property": ["HSE06 single point with band energies (12 atoms, 48 k-points, bands at 6 k-points): 22 s on 16 vCPUs (AMD EPYC).", "r²SCAN+SOC single point with band energies (12 atoms, 32 k-points, with a search for the band edges over many further k-points): 9 s on 16 vCPUs (AMD EPYC).", "Together these used 8.3 vCPU-minutes.", "Of these, the runs added for a study of the band edges with spin–orbit coupling (methods run: r²SCAN+SOC) used 2.4 vCPU-minutes.", "A calculation may also rest on runs that weren't added for it."]}}